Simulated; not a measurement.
{"formula": "Bi4SbS7", "space_group": "Cm", "property": "Mössbauer parameters", "of": {"nucleus": "121Sb"}, "method": {"name": "r²SCAN+rVV10", "program": "dft", "known_error": "In our tests its isomer shifts missed 16 measured ones by 0.5 mm/s on average, and its quadrupole couplings missed 83 measured ones of various elements, three of them Sb's, by 10% in the median."}, "notes": ["The parameters are for atoms at rest. Velocities are for the γ ray of 37.13 keV. The coupling is eQVzz, for the ground level's tabulated quadrupole moment Q of −543 mb (Stone, IAEA, INDC(NDS)-0833, 2021).", "The isomer shift is against InSb, from the density at the nucleus by a straight line that is fitted to the measured shifts of 16 sites. In our tests that line put InSb itself at +0.47 mm/s, and not at zero. How well it ranks similar crystals hasn't been tested.", "Spin–orbit coupling is left out, which can move the gradients at and beside Bi and Sb. In our tests it moved some heavy elements' by next to nothing, and Bi's in Bi₂Se₃ by over half."], "structure": {"cell": {"a": 13.025, "b": 4.12, "c": 11.749, "beta": 104.81}, "sites": [["Bi", "2a", 0, 0, 0], ["Bi", "2a", 0.1114, 0, 0.4412], ["Bi", "2a", 0.3122, 0, 0.1821], ["Bi", "2a", 0.6869, 0, 0.8253], ["Sb", "2a", 0.8709, 0, 0.5625], ["S", "2a", 0.0463, 0, 0.7834], ["S", "2a", 0.2692, 0, 0.645], ["S", "2a", 0.344, 0, 0.9601], ["S", "2a", 0.4949, 0, 0.5039], ["S", "2a", 0.6564, 0, 0.0486], ["S", "2a", 0.7351, 0, 0.3633], ["S", "2a", 0.9538, 0, 0.2198]], "relaxed_in": "r²SCAN+rVV10", "starting_structure": "a calculated one from the Alexandria database"}, "values": {"sites": {"Sb": {"isomer_shift_mm_per_s": -7.38, "quadrupole_coupling_mm_per_s": -3.53, "Vzz_1e21_V_per_m2": 8.04, "asymmetry": 0.5, "Vzz_axis": "along b"}}}, "ground_state": {"method": "r²SCAN+rVV10", "program": "dft", "energy_above_hull_meV_per_atom": 87, "magnetic_order": "none"}, "notes_on_the_results": {"notes": ["By Löwdin's projections, Sb's valence shell holds 1.90 s and 2.36 p electrons, of which the p orbital along the axis of Vzz holds 0.76 electrons, and the two across it 0.80 each on average. These counts move charge from anions to cations, so they compare only between sites with like neighbours, and to about 0.03 electron. In our tests an imbalance of under 0.2 electron followed the gradient poorly. In a few test crystals an s electron was worth about −19 mm/s of shift, and a p electron +1.", "The remaining notes are on the crystal's structure and ground state.", "The ground state's Fermi level lies about 0.7 eV above a gap of about 0.7 eV, with 1 electron between them for every 12 atoms."]}, "run_times": {"this_property": ["r²SCAN+rVV10 single point with electric field gradients, 2 runs (12 atoms): 26 s (400 k-points) and 41 s (750 k-points) on 16 vCPUs (AMD EPYC).", "r²SCAN+rVV10 single point (12 atoms, 400 k-points): 32 s on 16 vCPUs (AMD EPYC).", "Together these used 26 vCPU-minutes."]}}